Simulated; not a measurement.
{"formula": "Ag2AsPSe4", "space_group": "P1", "property": "surface energy and band edges", "of": {"face": "(0 1 0)", "terminations": ["half a plane of As, with Se at 0.12 Å beneath it as cut", "half a plane of As, with Se at 1.22 Å beneath it as cut"]}, "method": {"name": "r²SCAN+rVV10 on a slab", "program": "dft"}, "notes": ["The cut leaves half of one plane on each side, and a face that ends in a whole plane can have very different values.", "The cut breaks 4.2 As–Se (2.36 to 2.46 Å) bonds per nm², for the two new faces together.", "The slab's two sides differ, so its energy and stress are their means, and any pair of numbers is in the order of the terminations.", "The slab is bare and stoichiometric. A learned potential (PET-OMat) chose its cut and starting positions, from which r²SCAN+rVV10 relaxed it, with its middle held.", "The remaining notes are on the crystal's structure and ground state.", "r²SCAN+rVV10 puts Cu's and Ag's filled d levels too high, so such a compound's gap is typically 0.6 to 1.1 eV too narrow, and can close."], "caution": "Some of these results are doubtful; see the notes after them.", "structure": {"cell": {"a": 5.795, "b": 5.79, "c": 6.183, "alpha": 90.95, "beta": 91.35, "gamma": 99.41}, "sites": [["Ag", "1a", 0, 0, 0], ["Ag", "1a", -0.0169, 1.0108, 0.4965], ["As", "1a", 0.3582, 0.618, 0.8109], ["P", "1a", 0.5884, 0.3524, 0.3123], ["Se", "1a", 0.2408, 0.4038, 0.1378], ["Se", "1a", 0.3958, 0.2453, 0.6279], ["Se", "1a", 0.6195, 0.9776, 0.2375], ["Se", "1a", 0.9596, 0.6384, 0.7433]], "relaxed_in": "r²SCAN+rVV10", "starting_structure": "a calculated one from the Alexandria database", "slab": {"atoms": 48, "thickness_A": 17.1, "surface_cell": {"a": 8.37, "b": 8.57, "gamma": 93.7}}}, "values": {"mean_surface_energy_J_per_m2": null, "ionisation_energy_eV": null, "electron_affinity_eV": null}, "ground_state": {"method": "r²SCAN+rVV10", "program": "dft", "energy_above_hull_meV_per_atom": 87, "magnetic_order": "none"}, "notes_on_the_results": {"notes": ["More than 3.5 Å below the face, neighbouring atoms move 0.5 Å against each other as the slab relaxes, so it may no longer be a piece of this crystal. So its figures are unreliable, and none is given as a value."], "on_the_method": {"known_error": "None applies, since it gives no value."}}, "run_times": {"this_property": ["The learned potential PET-OMat, first guess at the structure, which DFT may not use (8 atoms): 12 s on 4 vCPUs (AMD EPYC).", "The learned potential PET-OMat, screening and relaxations of candidate slabs, 6 runs (at most 128 atoms): from 43 s (1 face) to 6.2 min (13 faces) on 16 vCPUs, summing to 12 min.", "r²SCAN+rVV10 single point, 43 runs: from 10 s (16 atoms, 36 k-points) to 10 min (80 atoms, 35 k-points, cell with vacuum) on 16 vCPUs, summing to 95 min.", "r²SCAN+rVV10 single point, 8 runs: from 17 s (8 atoms, 4×4×4 k-mesh) to 41 s (24 atoms, 4 k-points, cell with vacuum) on 4 vCPUs (Intel Xeon), summing to 3.9 min.", "r²SCAN+rVV10 relaxation in a fixed cell, 7 runs (cell with vacuum): from 40 s (24 atoms, 6 k-points, 7 steps) to 2.6 min (40 atoms, 9 k-points, 9 steps) on 16 vCPUs (Intel Xeon), summing to 11 min.", "r²SCAN+rVV10 single point with band energies, 3 runs (40 atoms, cell with vacuum): from 2.0 min to 2.7 min (both of those: 12 k-points, bands at 20 k-points) on 16 vCPUs (Intel Xeon), summing to 7.3 min.", "r²SCAN+rVV10 single point with band energies, 2 runs (8 atoms, 48 k-points, bands at 1 k-point): 19 s each on 4 vCPUs (Intel Xeon).", "HSE06 single point with band energies (8 atoms, 48 k-points, bands at 10 k-points): 40 s on 16 vCPUs (Intel Xeon).", "HSE06 single point, 3 runs (24 atoms, cell with vacuum): from 55 s (4 k-points) to 84 s (6 k-points) on 16 vCPUs (Intel Xeon), summing to 3.4 min.", "Together these used 35 vCPU-hours.", "These runs were for 11 cuts of its faces together."]}}